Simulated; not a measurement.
{"formula": "C3H8N4O2S", "space_group": "P2_1/c", "property": "relaxed structure and formation energy", "method": {"name": "r²SCAN+rVV10", "program": "dft", "known_error": "On molecular and organic crystals with hydrogen in our tests, none with a Hubbard U, it put 14 formation energies 0.1 eV per atom below their measured enthalpies, and made volumes 5% too small, on average. Its competing phases and elements may have used any of our builds. Put on one zero, their energies agreed within 0.13 meV per atom in nine of ten, but about one magnetic run in fifty ended in another state."}, "notes": ["The hull is built from a list of measured and predicted phases of these elements, in the same method. Most of those were relaxed by a learned potential and then loosely by DFT, which in a few left the potential's cell as it was.", "The formation energy leaves out zero-point energy, which matters with so much hydrogen, and in our tests those of compounds rich in N–H bonds lay 0.06 to 0.19 eV per atom below their measured enthalpies.", "The cohesive energy is relative to free atoms, and not to free molecules.", "An organic compound can lie far above the hull and still keep, since its bonds change only over high barriers.", "The groups are judged by their atoms' distances, and leave out bonds to metals.", "A label such as C1 counts that element's sites, in the structure's order.", "The formation energy is relative to graphite, H₂ molecules, O₂ molecules, N₂ molecules and orthorhombic S₈.", "Our list of phases has no other structure of this formula, so none was compared.", "In a crystal of molecules, the gap in r²SCAN+rVV10 was typically 35 to 45% narrower than by G₀W₀ in our tests."], "values": {"formation_energy_eV_per_atom": -0.436, "energy_above_hull_meV_per_atom": 76, "cohesive_energy_eV_per_atom": 4.31, "band_gap_eV": 3.58, "gap_is_direct": true, "least_direct_gap_eV": 3.58, "density_g_per_cm3": 1.55, "volume_Å3_per_atom": 9.75, "magnetic_order": "none", "covalent_groups_of_non_metals_per_formula_unit": {"CHO2": 1, "C2H7N4S": 1}, "dimensions_of_bonding": 0, "is_polar": false, "nearest_neighbours_Å": {"H–N": 1.02, "C–H": 1.11, "C–O": 1.25, "C–N": 1.32, "C–S": 1.68}, "neighbours": {"C1": "1 H at 1.11 Å and 2 O at 1.25 and 1.27 Å (O–C–O 125°)", "C2": "3 N (2 at 1.32 and 1 at 1.36 Å)", "C3": "2 N at 1.33 and 1.38 Å (112° apart) and 1 S at 1.68 Å", "H1": "1 C at 1.11 Å", "H2, H3 and H5": "1 N at 1.02 to 1.03 Å, facing 1 O at 1.76 to 1.86 Å (N–H···O 156 to 175°)", "H4": "1 N at 1.04 Å, facing 1 O at 1.68 Å (N–H···O 162°)", "H6": "1 N at 1.02 Å, facing 1 O at 2.01 Å (N–H···O 144°)", "H7": "1 N at 1.02 Å, facing 1 S at 2.20 Å (N–H···S 137°)", "H8": "1 N at 1.02 Å, facing 1 S at 2.38 Å (N–H···S 163°)", "O1 and O2": "1 C at 1.25 to 1.27 Å", "N1, N3 and N4": "2 H at 1.02 to 1.03 Å (118 to 123° apart) and 1 C at 1.32 to 1.33 Å", "N2": "1 H at 1.04 Å and 2 C at 1.36 and 1.38 Å (C–N–C 131°)", "S": "1 C at 1.68 Å"}, "lowest_mixture_of_other_formulas": [{"formula": "NH4CH2O2N", "space_group": "Ibam", "share_of_atoms": 0.611, "formation_energy_eV_per_atom": -0.731, "structure_is_from": "the Materials Project"}, {"formula": "(NH4)2S5", "space_group": "P2_1/c", "share_of_atoms": 0.167, "formation_energy_eV_per_atom": -0.3, "structure_is_from": "the Materials Project"}, {"formula": "C", "share_of_atoms": 0.1}, {"formula": "N2", "space_group": "P4_2/mnm", "share_of_atoms": 0.067, "formation_energy_eV_per_atom": -0.047, "structure_is_from": "the Materials Project"}, {"formula": "C3H6N6", "space_group": "P2_1/c", "share_of_atoms": 0.056, "formation_energy_eV_per_atom": -0.23}], "energy_above_that_mixture_meV_per_atom": 76}, "measured": ["Measured at 100 K: a = 12.693 Å, b = 5.509 Å, c = 11.576 Å and β = 115.80° (Hołyńska and Kubiak, Acta Crystallographica C, 2009; COD 2017217). The relaxed volume is 3.7% smaller. In the measured cell, the relaxed fractional coordinates put every atom but H within 0.11 Å of its measured place, and every H within 0.30 Å. A measured place of H is often rough, above all where it was found with X-rays, which hardly see H and put it too near the atom that it is bonded to.", "Measured: volume 10.12 Å³/atom (100 K, diffraction)."], "structure": {"cell": {"a": 12.775, "b": 5.393, "c": 11.325, "beta": 115.89}, "sites": [["C", "4e", 0.0868, 0.2327, 0.0482], ["C", "4e", 0.2264, 0.6688, 0.2996], ["C", "4e", 0.3532, 0.1917, 0.9113], ["H", "4e", 0.041, 0.1452, 0.4623], ["H", "4e", 0.0882, 0.7381, 0.3433], ["H", "4e", 0.1061, 0.5534, 0.7348], ["H", "4e", 0.2147, 0.0629, 0.9357], ["H", "4e", 0.2512, 0.6052, 0.6715], ["H", "4e", 0.3108, 0.1677, 0.5514], ["H", "4e", 0.3547, 0.6474, 0.2438], ["H", "4e", 0.4285, 0.0232, 0.5401], ["O", "4e", 0.0436, 0.2037, 0.1271], ["O", "4e", 0.1802, 0.1338, 0.0587], ["N", "4e", 0.1346, 0.7081, 0.7938], ["N", "4e", 0.2616, 0.0305, 0.8818], ["N", "4e", 0.2802, 0.7386, 0.229], ["N", "4e", 0.3615, 0.1463, 0.5035], ["S", "4e", 0.4451, 0.1949, 0.8408]], "relaxed_in": "r²SCAN+rVV10", "before_relaxation": {"source": "a measured one from the Crystallography Open Database", "space_group": "P2_1/c", "cell": {"a": 12.693, "b": 5.509, "c": 11.576, "beta": 115.8}, "sites": [["C", "4e", 0.0923, 0.2253, 0.0572], ["C", "4e", 0.2294, 0.6699, 0.3053], ["C", "4e", 0.3552, 0.1867, 0.9164], ["H", "4e", 0.055, 0.1645, 0.4881], ["H", "4e", 0.0998, 0.7442, 0.3414], ["H", "4e", 0.113, 0.5836, 0.7465], ["H", "4e", 0.2237, 0.0405, 0.9314], ["H", "4e", 0.2588, 0.6372, 0.6882], ["H", "4e", 0.3193, 0.1813, 0.547], ["H", "4e", 0.3479, 0.6517, 0.2536], ["H", "4e", 0.4182, 0.0497, 0.5385], ["O", "4e", 0.0484, 0.2006, 0.1334], ["O", "4e", 0.182, 0.1173, 0.0632], ["N", "4e", 0.1366, 0.7091, 0.797], ["N", "4e", 0.264, 0.0245, 0.8873], ["N", "4e", 0.285, 0.736, 0.2371], ["N", "4e", 0.3641, 0.1606, 0.5085], ["S", "4e", 0.4457, 0.1987, 0.8447]]}}, "notes_on_the_results": {"notes": ["DFT reaches this structure both by itself and after a learned potential has taken the relaxation's first steps. No distortion of lower symmetry was looked for, except any that an order of spins or orbitals brings, so the crystal may be unstable against one.", "The strongest bonds, judged by their lengths, form separate C₂H₇N₄S and HCO₂ groups, and the shortest contact between those is H–O at 1.68 Å. Between atoms other than H it is O–N at 2.69 Å.", "The relaxed crystal is itself among the listed phases, and the Materials Project or the COD lists a sample in its space group.", "No moments survive from a start with parallel spins.", "The band gap is direct, at the zone-boundary point k = (0.5, 0, 0). Here k is in the reciprocal axes of the conventional cell."]}, "run_times": {"relaxation_and_ground_state": ["The learned potential PET-MAD, first guess at the structure, which DFT may not use (72 atoms): 40 s on 4 vCPUs (AMD EPYC).", "r²SCAN+rVV10 single point, 2 runs (72 atoms, spin-polarised): 10 s (16 k-points) and 24 s (12 k-points) on 16 vCPUs.", "r²SCAN+rVV10 relaxation, 5 runs (72 atoms): from 11 s (16 k-points, 2 steps) to 36 s (16 k-points, 14 steps) on 16 vCPUs, summing to 2.0 min.", "r²SCAN+rVV10 single point with band energies, 2 runs (72 atoms, 16 k-points): 18 s (bands at 23 k-points) and 31 s (bands at 47 k-points) on 16 vCPUs (Intel Xeon).", "Together these used 57 vCPU-minutes."]}}